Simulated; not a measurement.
{"formula": "Sr2Eu(AsO4)2", "space_group": "R-3m", "property": "relaxed structure and formation energy", "method": {"name": "r²SCAN", "program": "dft", "known_error": "On oxides and halides in our tests, it missed measured formation enthalpies by 0.07 eV per atom and volumes by 1% on average. Its competing phases and elements may have used any of our builds. Put on one zero, their energies agreed within 0.13 meV per atom in nine of ten, but about one magnetic run in fifty ended in another state."}, "notes": ["A learned potential took the relaxation's first steps, and DFT finished it. No distortion of lower symmetry was looked for, except any that an order of spins or orbitals brings, so the crystal may be unstable against one.", "The hull is built from a list of measured and predicted phases of these elements, in the same method. Most of those were relaxed by a learned potential and then loosely by DFT, which in a few left the potential's cell as it was.", "A label such as O1 counts that element's sites, in the structure's order.", "Our list of phases has no other structure of this formula, so none was compared.", "r²SCAN can make the volume of a compound of divalent Eu 5% too small.", "r²SCAN can choose the wrong magnetic order in a metal."], "caution": "Some of these results are doubtful; see the notes after them.", "structure": {"cell": {"a": 5.588, "c": 20.066}, "sites": [["Sr", "6c", 0, 0, 0.2034], ["Eu", "3a", 0, 0, 0], ["As", "6c", 0, 0, 0.4062], ["O", "6c", 0, 0, 0.3226], ["O", "18h", 0.165, 0.835, 0.5656]], "relaxed_in": "r²SCAN", "before_relaxation": {"source": "a calculated one, made by putting other elements into a structure from the Materials Project or the Crystallography Open Database and relaxing it with the learned potential PET-OMat", "space_group": "R-3m", "cell": {"a": 5.675, "c": 20.235}, "sites": [["Sr", "6c", 0, 0, 0.2036], ["Eu", "3a", 0, 0, 0], ["As", "6c", 0, 0, 0.406], ["O", "6c", 0, 0, 0.3216], ["O", "18h", 0.1662, 0.8338, 0.5661]]}}, "values": {"formation_energy_eV_per_atom": -2.49, "energy_above_hull_meV_per_atom": 33, "cohesive_energy_eV_per_atom": 5.12, "band_gap_eV": 0.0, "states_at_fermi_level_per_eV_per_atom": 0.05, "unenhanced_sommerfeld_coefficient_mJ_per_K2_per_mol_of_atoms": 0.13, "density_g_per_cm3": 5.55, "volume_Å3_per_atom": 13.91, "magnetic_order": "ferromagnetic", "kind_of_order_is_decided_in_this_method": false, "net_moment_μB_per_formula_unit": 7.0, "dimensions_of_bonding": 3, "is_polar": false, "nearest_neighbours_Å": {"As–O": 1.68, "Sr–O": 2.39, "Eu–O": 2.6}, "neighbours": {"Sr": "10 O (1 at 2.39, 3 at 2.62 and 6 at 2.85 Å)", "Eu": "12 O (6 at 2.60 and 6 at 3.23 Å) [distorted EuO₁₂ icosahedron]", "As": "4 O (1 at 1.68 and 3 at 1.69 Å) [AsO₄ tetrahedron]", "O1": "1 As at 1.68 Å, 1 Sr at 2.39 Å and 3 Eu at 3.23 Å", "O2": "1 As at 1.69 Å, 1 Eu at 2.60 Å and 3 Sr (1 at 2.62 and 2 at 2.85 Å)"}, "shortest_distances_of_other_pairs_Å": {"Eu–As": 3.54, "Sr–Sr": 3.55}, "lowest_mixture_of_other_formulas": [{"formula": "Sr3(AsO4)2", "space_group": "R-3m", "share_of_atoms": 0.667, "formation_energy_eV_per_atom": -2.519, "structure_is_from": "the Materials Project"}, {"formula": "Eu2O(AsO4)", "space_group": "C2/c", "share_of_atoms": 0.176, "formation_energy_eV_per_atom": -2.647, "structure_is_by_analogy": true}, {"formula": "Eu2As2O7", "space_group": "P1", "share_of_atoms": 0.081, "formation_energy_eV_per_atom": -2.333, "structure_is_by_analogy": true}, {"formula": "Eu5As4O12", "space_group": "P-1", "share_of_atoms": 0.077, "formation_energy_eV_per_atom": -2.471, "structure_is_from": "our own calculations"}], "energy_above_that_mixture_meV_per_atom": 33}, "notes_on_the_results": {"notes": ["The states at the Fermi level are averaged over about 0.1 eV. Its bands overlap so little that this average may be what gives it most of them, so they and the Sommerfeld coefficient are only rough.", "Through its 10 O, Sr shares faces with 3 Sr and 4 Eu, edges with 3 As, and corners with 6 Sr and 4 As. Through its 12 O, Eu shares faces with 8 Sr, and edges with 6 Eu and 6 As. Through its 4 O, As shares edges with 3 Sr and 3 Eu, and corners with 4 Sr.", "The formation energy is relative to fcc Sr (ferromagnetic in r²SCAN, unlike the real metal; the moments lower that metal by about 8 meV per Sr atom), distorted bcc Eu (antiferromagnetic in r²SCAN), black As (not its usual form) and O₂ molecules.", "The magnetic order is undecided, since the lowest states are too close to rank with confidence.", "Any gap is under 0.05 eV, as the valence and conduction bands touch or nearly do. r²SCAN puts europium's filled 4f states too high, which often closes a gap, and then makes its magnetic order unreliable. In that functional the crystal's electrons nearly fill whole bands, so the real one may well be a semiconductor."]}, "run_times": {"relaxation_and_ground_state": ["The learned potential PET-OMat, first guess at the structure, which DFT may not use (13 atoms): 6 s on 4 vCPUs (Intel Xeon).", "r²SCAN single point, 4 runs (13 atoms, spin-polarised): from 9 s (128 k-points, light settings) to 15 s (4×4×4 k-mesh) on 4 vCPUs, summing to 47 s.", "r²SCAN single point, 6 runs (spin-polarised): from 8 s (13 atoms, 128 k-points, light settings) to 26 s (26 atoms, 100 k-points, light settings) on 16 vCPUs, summing to 93 s.", "r²SCAN relaxation, 3 runs (13 atoms, spin-polarised): from 11 s (245 k-points, 7 steps) to 41 s (240 k-points, 7 steps) on 16 vCPUs, summing to 67 s.", "r²SCAN single point with band energies, 4 runs (13 atoms, 675 k-points, spin-polarised): from 19 s (bands at 14 k-points) to 40 s (bands at 522 k-points) on 16 vCPUs (Intel Xeon), summing to 1.9 min.", "Together these used 77 vCPU-minutes."]}}